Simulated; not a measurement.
{"formula": "NaPmS2", "space_group": "R-3m", "property": "electric field gradients and quadrupole couplings", "method": {"name": "r²SCAN", "program": "our DFT code", "known_error": "In our tests on 74 crystals, 83 quadrupole couplings of various elements lay typically 10% from the measured ones, and within 25% four times in five, though small ones can be far off."}, "notes": ["The gradients are for atoms at rest. Vzz is the tensor's principal value of largest size. A coupling is the size of eQVzz/h, for the isotope's tabulated quadrupole moment Q (Stone, IAEA, INDC(NDS)-0833, 2021).", "Any hyperfine field from the 4f moments of Pm is left out.", "The remaining notes are on the crystal's structure and ground state.", "Pm is calculated as trivalent, with its 4f electrons held in the core, so their moment and levels are left out. Its PAW file is pslibrary's, regenerated with an added f projector that was set by agreement with VASP.", "The gap in r²SCAN is usually too narrow, but the 4f levels that are left out, above all Pr's and Tb's, can really lie inside a wide gap, and make the real one narrower still."], "caution": "The crystal's structure or ground state is in some doubt; see the notes after the results.", "values": {"sites": {"Na": {"Vzz_1e21_V_per_m2": -0.044, "asymmetry": 0.0, "Vzz_axis": "along c", "isotope": "23Na", "quadrupole_coupling_size_MHz": 0.11, "highest_NQR_line_MHz": 0.055}, "Pm": {"Vzz_1e21_V_per_m2": null}, "S": {"Vzz_1e21_V_per_m2": -0.044, "asymmetry": 0.0, "isotope": "33S", "quadrupole_coupling_size_MHz": 0.074, "highest_NQR_line_MHz": 0.037}}}, "structure": {"cell": {"a": 4.092, "c": 19.912}, "sites": [["Na", "3a", 0, 0, 0], ["Pm", "3b", 0, 0, 0.5], ["S", "6c", 0, 0, 0.2447]], "relaxed_in": "r²SCAN", "starting_structure": "a calculated one from the Alexandria database"}, "ground_state": {"method": "r²SCAN", "program": "our DFT code", "energy_above_hull_meV_per_atom": 0, "magnetic_order_without_4f_moments": "none"}, "notes_on_the_results": {"notes": ["In 10²¹ V/m², Vzz comes out as +3.24 (asymmetry 0.00) at Pm. That isn't given as a value, since the 4f electrons are frozen as a round shell, which leaves out their own gradient.", "The remaining notes are on the crystal's structure and ground state.", "Learned potentials relaxed some other structures of this formula and put them higher, and DFT didn't calculate them, so one may still be lower."]}, "run_times": {"this_property": ["Our DFT code, r²SCAN single point with electric field gradients (4 atoms, 500 k-points): 7 s on 4 vCPUs (Intel Xeon)."]}}